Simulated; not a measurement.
{"film": "amorphous In–Si–Zn oxide (In:Si:Zn = 3:1:2)", "defect": "one added H", "series": "Added H atoms in amorphous In–Si–Zn oxide (In:Si:Zn = 3:1:2), from site to site", "method": "Plane-wave PAW DFT in our DFT code, at the one k-point (¼, ¼, ¼) and at the film's own fixed lattice. r²SCAN found the structures, with the middle of a smooth cutoff at 330 eV in the searches and then at 540 eV. HSE06, DD-PBE0 and HISS are single points at those structures, at 510 eV. DD-PBE0 has 1/ε∞ = 0.282 of exact exchange, by the film's calculated ε∞, and HISS is a double range-separated hybrid. An even number of electrons was relaxed without spin, and then tested for a lower magnetic state in r²SCAN, but in the hybrids only at saddles with a narrow gap. \"HSE06, relaxed\" is no single point, but has each structure converged again in HSE06. At each charge DFT relaxed starting structures about the site, and for a full shell that stayed there a learned potential proposed more. The lowest form at the site was taken, which needn't be the lowest in the cell. Where hops were searched, it then settled, step by step, into any lower minimum that it reaches with its electrons kept, either over less than 0.2 eV or, if that minimum is no hop away, by a way no higher than its lowest hop. Values are for the settled form unless they say otherwise. H was searched throughout one sphere, of radius 3.5 Å about an O, so its forms lie at different places. At +1 it's a hydroxyl. At −1 it was searched as H⁻ on metal, and separately as a hydroxyl beside two electrons that metals trap within 4.2 Å of the H, and a level takes the lower of those in each method unless it says otherwise. That second search mostly began by drawing two metals together as the O between them made way, or by making room for a lone pair on any Sn, Sb or Ge. It had no learned potential, hops or settling, so how fast its form arises is unknown, and charge 0 wasn't started from it. A formation energy has the Fermi level at the conduction edge, counts O from ½O₂ and H from ½H₂ at rest, and has Kumagai and Oba's correction for a charge's images. A level (q/q′) is the Fermi level at which those charges tie. Levels are counted from the same method's conduction edge in the perfect cell, with its atoms at rest, so a negative one is in the gap and a positive one in the band. That edge is at Γ, from a 2×2×2 mesh. Electrons that spread over more than a quarter of the atoms are the band's, and give no value. Atoms' shares and charges, lengths and harmonic wavenumbers are r²SCAN's. A free energy adds the ideal gas and three modes for each atom that comes or goes, and no other change in the film's vibrations or edges. To see whether the glass itself had relaxed, each full shell's form was undone, with any missing O put back in the best of up to 25 holes. A form one hop away wasn't, and may include such a gain. It's the end of one of the lowest few hops, and others may end lower. A metal counts as bonded to O and to H within 2.65 and 2.45 Å for In, 2.15 and 1.95 Å for Si and 2.5 and 2.25 Å for Zn. A bond to O is broken or made if it passes that by 0.15 Å on both sides. Coordinates are in Å from the O, the vacant site, the H or the middle of two H.", "film's_making": "The film is modelled by 6 cubic and periodic cells of 145 atoms, with no surface and no hydrogen of their own. They're fully oxidised (In at +3, Si at +4, Zn at +2), so no cation dopes them, and they have no carriers. A learned potential cooled each from a melt, at 30 K/ps from 1,900 to 700 K, at no pressure. Its cations began mixed at random, and cells so small can't show whether they would separate. r²SCAN relaxed the cells to zero pressure, though a cube keeps a shear stress, mostly of 1 to 2 GPa, and aged them: it put a vacancy (neutral, and +2) or a proton at each O, or a hydride beside each metal atom, relaxed, undid that and relaxed again, and kept forms that were over 0.04 eV lower with no O–O or metal–metal bond. A wider search can still find lower ones. A sputtered or ALD film isn't made so, and its structure may differ.", "known_errors": "A random sample of defects was repeated, across some tens of amorphous oxides of In or Sn with various other cations. At the same structures, 34 r²SCAN levels differed in VASP by 0.03 eV, and 70 formation energies by 0.05 (root mean squares; 2 and 4% of the gap). From each method's conduction edge, 136 levels lay on average 0.53 eV higher in r²SCAN than in the RPA with G₀W₀'s edge, and 0.38 higher in HSE06 (20 and 14% of G₀W₀'s gap). DD-PBE0's and HISS's differed from the RPA's by 2 and 4% of it (root mean squares), though their gaps are 19 and 23% wider. None of those was a one-electron level, or that of a hydroxyl's own search. At 16 sites in ten oxides with other cations than In, Ga and Zn, about 50% more starts were added to r²SCAN's search for a hydroxyl at −1. Fourteen kept their energy within 0.05 eV. One came out 0.09 eV higher, and one 0.74 lower, which lowers its level by about a third of r²SCAN's gap. The following tests are of the same methods in amorphous In–Ga–Zn oxides. At 34 sites r²SCAN's search was repeated with twice the effort and another seed. Of their 60 forms, 49 kept their energy within 0.05 eV. Seven came out lower, by up to 0.4 eV (about 30% of r²SCAN's gap), and four higher, by up to 0.75. Forms in five compositions were relaxed again in cells eight times as large, in r²SCAN at the lower cutoff and with no new search. Some bare vacancies then gave their electrons to the band, and fell by 0.4 to 1.5 eV (30% of r²SCAN's gap or more), so the small cell can hold forms that a film wouldn't. They were all three neutral ones whose filled level lay within 0.3 eV of the conduction edge, three of 13 from there to 0.7, and seven of nine at +1 within 0.6, but none of 13 deeper forms. With electrons kept at the defect, 39 levels moved by 0.05 eV (root mean square; 4% of that gap), and 81 formation energies by 0.06, but 20 others, in which more than five atoms move over 0.5 Å, by 0.18 (15%). Those tests were made before the hydroxyl was searched at −1. With about twice the starts its energy stayed within 0.05 eV at 17 of 24 sites, fell at six, by up to 0.3 eV (about 25% of r²SCAN's gap), and rose at one, by 0.4. A site then also starts from the whole cell's other minima, which lowered about one in eight, by a median of 0.3 eV and up to 1.2. Others may be missed by as much. In cells eight times as large, 20 forms with two electrons trapped beside one H were relaxed again too. Five of the nine whose filled level lay over r²SCAN's conduction edge or within 0.3 eV of it gave them to the band, but none of 11 deeper ones. With their electrons kept, their levels moved by 0.05 eV (root mean square; 3% of r²SCAN's gap). With the hydroxyl, 13 r²SCAN levels differed in VASP by 0.02 eV (2% of the gap), and 11 lay on average 0.57 eV over the RPA's, HSE06's 0.36 over, DD-PBE0's 0.04 under and HISS's 0.06 over (19, 12, 1 and 2% of G₀W₀'s gap). The correction for images puts its whole charge at the H, which by a model of two point charges lowers its level by about 0.02 eV.", "lab_check": "Nothing that this method gives for defects in this film has been checked against measurements. Against six measured amorphous oxides with Sn or Mg, HSE06's gaps were on average 31% too narrow, and HISS's and DD-PBE0's 12 and 15% off (root mean squares). What follows is of the same method in oxides of In, Ga and Zn alone. We found no measured thermodynamic level or formation energy of this defect in an amorphous film, so those and their trends with composition are unchecked. r²SCAN and HSE06 make H a shallow donor in crystalline ZnO, In₂O₃ and β-Ga₂O₃, as H or muonium is observed to be, while DD-PBE0 and HISS put its (+1/−1) level 0.3 eV under β-Ga₂O₃'s conduction edge. In dense amorphous InGaZnO₄ each method makes the lowest H⁺ stabler than the lowest H⁻ up to the conduction edge, in all eight cells, and in HSE06 no neutral atom was stable at any of 58 sites, as measured carriers and muons imply. A hydroxyl beside two trapped electrons, which was searched after that check, is stabler than the cell's lowest H⁺ at the edge in one of them in DD-PBE0 and HISS, and in none in r²SCAN or HSE06. With no bar set, H⁻'s filled level there (at the 50 or so sites where it stood out from the valence band) was on average 27% shallower in HSE06 than a measured state that grows with H but may be OH's, and 3 to 6% deeper in HISS and DD-PBE0. Five of hydrogen's harmonic wavenumbers in crystalline ZnO and In₂O₃ were 5.3% from measured ones in r²SCAN (root mean square, with the stretches' anharmonicity taken out), which just misses our bar of 5%. HSE06's gap of amorphous InGaZnO₄ is 21% under measured ones, and DD-PBE0's and HISS's are 8 to 9% over.", "cell": {"atoms": "In30 Si10 Zn20 O85", "side_Å": 12.24, "film's_density_g/cm³": 5.81}, "site": "cell 3, site 84, an O that was chosen at random, apart from its cell's others", "cell's_gap_eV": {"r²SCAN": 1.43, "HSE06": 2.52, "DD-PBE0": 3.53, "HISS": 3.43, "HSE06, relaxed": 2.62}, "calculated_static_permittivity_in_the_correction": 13.3, "charges": [{"charge": "+1", "starting_structures": "51, of which 8 went to another place or bonding", "hydrogen_is": "a hydroxyl", "hydrogen": [{"nearest_O_Å": 0.979, "next_O_Å": 1.85, "between_those_O_Å": 2.59, "nearest_O's_metals": "Zn at 2.07 Å (5 O), In at 2.19 Å (6 O), In at 2.27 Å (6 O)", "Bader_charge_e": 0.61}], "from_the_chosen_site_Å": 1.59, "film's_change": {"furthest_move": "O by 0.64 Å", "move_over_0.5_Å": "1 O", "bonds_broken": "1 In–O", "bonds_made": "1 In–O and 1 Zn–O"}, "atoms_within_3.5_Å_xyz": "H 0.00 0.00 0.00; O -0.67 0.41 0.58; O 1.51 0.72 -0.79; Zn 0.42 2.15 0.32; O -0.64 -2.02 -0.89; In -2.11 -1.24 0.50; In 0.08 0.11 2.70; O 1.29 1.74 2.03; O 1.37 -2.50 1.09; Zn 1.28 0.18 -2.80; O -1.22 -1.58 2.45; In 1.36 -2.80 -0.93; Zn -1.47 -1.43 -2.53; Si 2.89 1.55 -0.69", "H's_wavenumbers_cm⁻¹": [3503, 974, 885], "formation_energy_eV": {"r²SCAN": -1.04, "HSE06": -0.88, "DD-PBE0": -0.47, "HISS": -0.56, "HSE06, relaxed": -0.82}, "of_which_the_images'_correction_in_r²SCAN_eV": 0.11, "to_add_for_a_free_energy_eV": {"for its H, against 0.05 bar of H₂": {"100 °C": 0.45, "250 °C": 0.57}}}, {"charge": "0", "searched_without": "any start from the hydroxyl beside trapped electrons, which with one electron may be a form too, and the lowest", "starting_structures": "2, of which 1 gave electrons to the conduction band", "hydrogen_is": "H on metal", "hydrogen": [{"nearest_O_Å": 2.298, "its_metals": "Zn at 1.64 Å (3 O), Zn at 1.77 Å (4 O)", "Bader_charge_e": -0.28}], "from_the_chosen_site_Å": 3.28, "film's_change": {"furthest_move": "Zn by 2.43 Å", "move_over_0.5_Å": "2 Zn", "bonds_broken": "3 Zn–O", "bonds_made": "2 Zn–O"}, "formation_energy_eV": {"r²SCAN": 1.97, "HSE06": 2.53, "DD-PBE0": 2.63, "HISS": 2.79, "HSE06, relaxed": 2.5}}, {"charge": "−1", "searched_as": "H⁻ on metal", "starting_structures": "45, of which 9 went to another place or bonding and 6 gave electrons to the conduction band", "hydrogen_is": "H on metal", "hydrogen": [{"nearest_O_Å": 2.277, "its_metals": "Zn at 1.56 Å (3 O), Zn at 1.86 Å (4 O), Zn at 1.98 Å (5 O)", "Bader_charge_e": -0.39}], "from_the_chosen_site_Å": 3.41, "film's_change": {"furthest_move": "Zn by 1.95 Å", "move_over_0.5_Å": "1 Zn and 1 O", "bonds_broken": "1 In–O and 2 Zn–O", "bonds_made": "2 Zn–O"}, "atoms_within_3.5_Å_xyz": "H 0.00 0.00 0.00; Zn -1.18 0.63 0.80; Zn -0.77 -1.68 -0.16; Zn 1.96 -0.22 -0.18; O 0.56 -1.55 -1.58; O 1.58 1.88 -0.55; O -1.70 0.04 -2.17; O 0.08 -2.35 1.57; O 2.24 0.33 1.84; O -0.78 0.72 2.74; O -2.48 -1.01 1.21; In -1.24 2.07 -1.96; O -2.20 2.21 0.52; Zn 1.00 1.57 2.78; Zn -0.49 -1.09 -3.15; O 2.81 -1.96 -0.02; Si 2.07 1.87 -2.11", "H's_wavenumbers_cm⁻¹": [1808, 919, 511], "highest_filled_Kohn–Sham_level_with_over_8%_on_H,_where_near_or_over_the_valence_edge_eV": {"r²SCAN": -1.09, "HSE06": -2.07, "DD-PBE0": -3.05, "HISS": -2.88, "HSE06, relaxed": -2.11}, "formation_energy_eV": {"r²SCAN": 0.94, "HSE06": 0.83, "DD-PBE0": 0.4, "HISS": 0.44, "HSE06, relaxed": 0.79}, "of_which_the_images'_correction_in_r²SCAN_eV": 0.11, "to_add_for_a_free_energy_eV": {"for its H, against 0.05 bar of H₂": {"100 °C": 0.31}}}, {"charge": "−1", "searched_as": "a hydroxyl beside two trapped electrons", "starting_structures": "100, of which 51 gave electrons to the conduction band, 11 went to another place or bonding and 6 trapped their charge elsewhere in the film", "hydrogen_is": "a hydroxyl", "hydrogen": [{"nearest_O_Å": 1.034, "next_O_Å": 1.48, "between_those_O_Å": 2.51, "nearest_O's_metals": "In at 2.16 Å (5 O), In at 2.17 Å (6 O), In at 2.42 Å (6 O)", "Bader_charge_e": 0.62}], "trapped_electrons": {"of_the_highest_filled_level": "In with 3 O has 26% (and gains 0.82 e), Zn with 3 O has 15% (and gains 0.30 e)", "closest_of_those_metals": "In–Zn at 2.67 Å, against 3.23 in the perfect film"}, "from_the_chosen_site_Å": 3.1, "film's_change": {"furthest_move": "Zn by 2.67 Å", "move_over_0.5_Å": "3 Zn and 4 O", "bonds_broken": "3 In–O and 5 Zn–O", "bonds_made": "5 Zn–O"}, "atoms_within_3.5_Å_xyz": "H 0.00 0.00 0.00; O -0.06 -0.76 0.70; O -0.06 1.10 -0.98; Zn -1.71 0.29 -1.69; Zn -0.86 2.32 0.20; In -1.58 0.07 2.01; In 1.94 -1.57 0.56; Zn 1.82 1.65 -1.06; O -2.68 0.52 0.12; O 2.52 -0.23 -1.06; O -0.61 2.03 2.11; In 1.07 -1.15 -2.55; O 0.90 -2.69 -1.00; In -0.98 -2.87 -0.05; O -1.95 -1.68 -1.62; O 2.07 2.11 0.92; O -2.26 -1.95 1.62; O 1.93 -1.31 2.57", "H's_wavenumbers_cm⁻¹": [2370, 1346, 1106], "trapped_electrons'_Kohn–Sham_level_eV": {"r²SCAN": -0.46, "HSE06": -1.07, "DD-PBE0": -1.96, "HISS": -1.58, "HSE06, relaxed": -1.11}, "formation_energy_eV": {"r²SCAN": 0.07, "HSE06": -0.16, "DD-PBE0": -0.57, "HISS": -0.48, "HSE06, relaxed": -0.2}, "of_which_the_images'_correction_in_r²SCAN_eV": 0.1, "relaxed_at_+1,_in_r²SCAN_at_the_lower_cutoff": {"over_the_form_given_at_+1_eV": 0.49, "film's_furthest_atom_from_its_first_place_Å": 2.63}}], "level_(+1/−1)_from_the_conduction_edge_eV": {"r²SCAN": 0.56, "HSE06": 0.36, "DD-PBE0": -0.05, "HISS": 0.04, "HSE06, relaxed": 0.31}, "that_level_with_each_form_at_−1_eV": {"searched as H⁻ on metal": {"r²SCAN": 0.99, "HSE06": 0.85, "DD-PBE0": 0.43, "HISS": 0.5, "HSE06, relaxed": 0.81}, "searched as a hydroxyl beside two trapped electrons": {"r²SCAN": 0.56, "HSE06": 0.36, "DD-PBE0": -0.05, "HISS": 0.04, "HSE06, relaxed": 0.31}}, "stable_charge_at_the_conduction_edge,_before_any_hop": {"r²SCAN": "+1", "HSE06": "+1", "DD-PBE0": "−1", "HISS": "+1", "HSE06, relaxed": "+1"}, "those_methods_agree_on_it": false, "notes": ["At charge 0, the program warns of unconfirmed_state in HSE06, DD-PBE0, HISS and relaxed HSE06.", "In the first form at −1, the film doesn't go back once the defect is undone, but in r²SCAN stays 0.46 eV over where it began."], "note_on_the_runs": "A run of rough relaxations has up to four, with the time of all and the steps of the longest.", "run_times": ["rough r²SCAN relaxations of a search, in our DFT code, 57 runs (145 to 146 atoms): 98 to 2,221 s each on 4 vCPUs (AMD EPYC, Intel Xeon).", "relaxations with a learned potential, and not DFT, 2 runs (146 atoms): 6 to 11 s each on one shared H100.", "r²SCAN relaxation and single point, in our DFT code, 7 runs (145 to 146 atoms): 159 to 1,147 s each on 8 vCPUs (AMD EPYC, Intel Xeon).", "single points in HSE06, DD-PBE0, HISS, with the search for lower states, in our DFT code, 3 runs (145 to 146 atoms): 36 to 46 s each on one H100.", "HSE06 relaxation and single point, in our DFT code, 4 runs (145 to 146 atoms): 20 to 37 s each on one H100.", "r²SCAN force constants by finite differences, in our DFT code, 3 runs (146 atoms): 192 to 718 s each on 8 vCPUs (AMD EPYC, Intel Xeon).", "single points in HSE06, DD-PBE0, HISS, with the search for lower states, in our DFT code, 2 runs (146 atoms): 962 to 6,761 s each on 16 vCPUs (AMD EPYC, Intel Xeon).", "HSE06 relaxation and single point, in our DFT code (146 atoms): 1,949 s on 16 vCPUs (AMD EPYC).", "the molecule H₂ in each method, in our DFT code (2 atoms): 59 s on one H200.", "single points in r²SCAN, HSE06, DD-PBE0, HISS, with the search for lower states, in our DFT code (145 atoms): 94 s on one H100.", "single points in HSE06, with the search for lower states, in our DFT code (145 atoms): 30 s on one H100."]}